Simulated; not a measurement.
{"film": "amorphous InGaZnO₄", "defect": "none", "method": "Plane-wave PAW DFT in VASP 6.6.1, with the potentials In_d, Ga_d_GW, Zn, O and H, at 450 eV, in a periodic amorphous cell of about 72 metal atoms, made self-consistent at the one k-point (¼, ¼, ¼). Each run begins with a rough one in PBEsol, which in a charged cell gives a BRMIX warning, as it starts from neutral atoms. Every run is a single point at a structure that r²SCAN relaxed in our DFT code, in a cell that a learned potential had quenched. r²SCAN and LAK are meta-GGAs, and HSE06 is a screened hybrid. A quadrupole coupling, as NMR sees it, is C_Q = eQV_zz/h, where V_zz is the largest principal value in size of the electric field gradient at the nucleus, with the atoms at rest and no spin. η is that tensor's asymmetry, from 0 to 1, and near 1 the sign of C_Q means little. Q is 2.85783 for ²H, −25.58 for ¹⁷O, 772 for ¹¹⁵In, 107 for ⁷¹Ga and 122 for ⁶⁷Zn, in mb (Pyykkö, Mol. Phys. 116, 1328, 2018), the last good to 8%. The cores are frozen, so their polarisation is left out. Semicore r²SCAN frees the s and p shells under the metals' d shells, with their _sv_GW potentials at 520 eV. In, Ga and Zn count as bonded to O within 2.65, 2.35 and 2.5 Å, and to H within 2.45, 2.2 and 2.25, and H to O within 1.3.", "film's_making": "The film is modelled by 8 cubic, periodic and stoichiometric cells of 168 atoms, with no surface and no hydrogen of their own. A learned potential cooled each from a melt, at 10 K/ps from 1,900 to 700 K, at no pressure. r²SCAN relaxed the cells to zero pressure, though a cube keeps a shear stress of about 1 GPa, and aged them: it put a vacancy (neutral, and +2) or a proton at each O, or a hydride beside each metal atom, relaxed, undid that and relaxed again, and kept any form that was over 0.04 eV lower with no O–O or metal–metal bond. A wider search can still find lower ones. A sputtered or ALD film isn't made so, and its structure may differ.", "known_errors": "Against PySCF's r²SCAN with all electrons in 11 small molecules, the gradients at In, Ga and Zn were on average 10 to 12% too small with the usual potentials, and 2 to 4% with semicore ones, which free the next s and p shells. With either they were about 4% too small at O, and 3% too large at H. In four cells of amorphous InGaZnO₄, semicore potentials raised In's by 10%, Ga's by 9% and Zn's by 4%. No value here is corrected for that. In five defects' cells with the usual potentials, a cutoff of 600 eV or four k-points moved an element's in r²SCAN by under 1% on average. No larger cell was tried, and no second code has repeated a film.", "lab_check": "Against seven measured couplings of Zn, Ga and O in crystalline oxides and hydroxides, r²SCAN's median miss was 20%, which misses our bar of 15%, LAK's 20% and HSE06's 18%. r²SCAN's were 20 to 26% too small at three Ga, 43% at the one Zn, and up to 17% too large at three O. With semicore potentials, which we tried afterwards, its median miss was 18%. We found none at In or H, or in a film.", "series": "Quadrupole couplings: perfect cells of amorphous InGaZnO₄", "cell": {"name": "cell 2", "atoms": "In24 Ga24 Zn24 O96", "side_Å": 12.93, "film's_density_g/cm³": 5.84}, "¹¹⁵In": {"columns": "the atom (and its neighbours), its shortest and longest bonds in Å, C_Q in MHz in r²SCAN, LAK, HSE06 and semicore r²SCAN, and η in r²SCAN", "rows": ["0 (6 O) 2.06 2.54 -295 -295 -311 -320 0.78", "1 (5 O) 2.09 2.25 304 301 324 338 0.31", "2 (6 O) 2.16 2.23 73 72 78 -85 0.93", "3 (6 O) 2.09 2.60 124 123 133 140 0.40", "4 (5 O) 2.01 2.28 -207 -205 -222 -226 0.90", "5 (6 O) 2.12 2.30 114 113 120 123 0.64", "6 (5 O) 2.02 2.29 175 173 185 186 0.74", "7 (5 O) 2.09 2.24 -189 -185 -199 -214 0.55", "8 (5 O) 2.11 2.21 265 261 281 298 0.25", "9 (5 O) 2.02 2.35 -307 -305 -328 -332 0.91", "10 (6 O) 2.08 2.38 187 186 196 205 0.74", "11 (6 O) 2.14 2.32 -78 -76 -82 -94 0.70", "12 (6 O) 2.07 2.28 -150 -148 -160 -171 0.36", "13 (6 O) 2.09 2.29 185 182 194 215 0.18", "14 (6 O) 2.07 2.34 196 194 204 216 0.45", "15 (5 O) 2.03 2.31 -306 -304 -326 -341 0.32", "16 (5 O) 2.10 2.20 188 185 199 216 0.68", "17 (6 O) 2.08 2.54 117 115 124 -123 0.94", "18 (5 O) 2.06 2.28 184 181 197 205 0.90", "19 (6 O) 2.10 2.39 -159 -158 -165 -169 0.89", "20 (5 O) 2.07 2.18 -160 -157 -170 -175 0.84", "21 (5 O) 2.04 2.41 -202 -200 -215 -223 0.97", "22 (6 O) 2.09 2.38 195 192 203 223 0.85", "23 (5 O) 2.06 2.22 -164 -161 -173 -178 0.72"], "mean_size_of_C_Q_MHz": {"all": {"r²SCAN": 189, "LAK": 186, "HSE06": 200, "semicore r²SCAN": 209}, "the 12 with 5 O": {"r²SCAN": 221, "LAK": 218, "HSE06": 235, "semicore r²SCAN": 244}, "the 12 with 6 O": {"r²SCAN": 156, "LAK": 154, "HSE06": 164, "semicore r²SCAN": 174}}}, "⁷¹Ga": {"columns": "the atom (and its neighbours), its shortest and longest bonds in Å, C_Q in MHz in r²SCAN, LAK, HSE06 and semicore r²SCAN, and η in r²SCAN", "rows": ["24 (5 O) 1.89 2.04 -10.0 -10.0 -10.3 -10.6 0.76", "25 (5 O) 1.87 1.99 10.5 10.4 10.9 11.4 0.75", "26 (5 O) 1.88 1.99 28.3 28.4 29.0 30.6 0.22", "27 (4 O) 1.83 1.91 16.6 16.6 17.2 18.0 0.47", "28 (4 O) 1.82 2.05 28.2 28.7 29.3 30.3 0.23", "29 (4 O) 1.84 1.85 11.2 11.2 11.6 12.7 0.70", "30 (4 O) 1.81 1.92 -16.4 -16.4 -17.2 -18.0 0.78", "31 (4 O) 1.82 1.85 11.3 11.3 11.6 12.1 0.94", "32 (4 O) 1.82 1.88 16.0 16.0 16.8 17.6 0.73", "33 (5 O) 1.84 2.11 -18.3 -18.5 -19.2 -20.2 0.06", "34 (4 O) 1.83 1.90 -16.5 -16.6 -17.3 -18.5 0.68", "35 (5 O) 1.82 2.28 23.1 23.3 23.7 24.5 0.71", "36 (5 O) 1.90 2.00 10.2 10.2 10.4 10.8 0.95", "37 (4 O) 1.83 1.92 28.4 28.5 29.2 31.2 0.15", "38 (4 O) 1.80 1.91 28.0 28.0 29.2 30.0 0.62", "39 (4 O) 1.80 1.92 20.9 20.9 21.8 22.3 0.49", "40 (4 O) 1.82 1.87 25.8 25.8 26.8 28.0 0.17", "41 (4 O) 1.80 1.90 17.2 17.4 17.9 18.4 0.63", "42 (4 O) 1.85 1.86 20.7 20.5 21.3 22.5 0.53", "43 (4 O) 1.83 1.85 -11.5 -11.5 -12.1 -13.0 0.28", "44 (4 O) 1.83 1.87 -15.5 -15.5 -16.1 -17.1 0.63", "45 (4 O) 1.84 1.88 -15.2 -15.1 -15.9 -16.5 0.26", "46 (5 O) 1.85 2.07 -21.8 -22.0 -22.9 -24.2 0.92", "47 (4 O) 1.82 1.91 8.6 8.6 8.9 9.9 0.92"], "mean_size_of_C_Q_MHz": {"all": {"r²SCAN": 17.9, "LAK": 18.0, "HSE06": 18.6, "semicore r²SCAN": 19.5}, "the 17 with 4 O": {"r²SCAN": 18.1, "LAK": 18.2, "HSE06": 18.8, "semicore r²SCAN": 19.8}, "the 7 with 5 O": {"r²SCAN": 17.4, "LAK": 17.5, "HSE06": 18.1, "semicore r²SCAN": 18.9}}}, "⁶⁷Zn": {"columns": "the atom (and its neighbours), its shortest and longest bonds in Å, C_Q in MHz in r²SCAN, LAK, HSE06 and semicore r²SCAN, and η in r²SCAN", "rows": ["48 (4 O) 1.97 2.00 9.0 -9.2 -9.3 -9.8 1.00", "49 (4 O) 1.91 2.11 -23.4 -23.7 -24.5 -23.5 0.81", "50 (4 O) 1.87 2.19 -31.4 -31.8 -32.7 -32.6 0.37", "51 (4 O) 1.91 2.24 31.1 31.7 31.5 32.2 0.28", "52 (4 O) 1.89 2.12 40.2 40.8 40.5 41.5 0.78", "53 (4 O) 1.95 2.10 20.0 20.3 20.5 21.0 0.48", "54 (4 O) 1.91 2.13 33.0 33.7 33.4 34.0 0.27", "55 (4 O) 1.86 2.00 -22.3 -22.4 -23.3 -22.8 0.35", "56 (4 O) 1.97 2.06 -19.4 -19.7 -20.3 -20.2 0.65", "57 (4 O) 1.87 2.00 -22.9 -23.0 -24.3 -23.2 0.18", "58 (4 O) 1.98 2.01 16.2 16.7 16.7 16.6 0.76", "59 (4 O) 1.88 2.01 19.7 20.0 20.1 20.2 0.53", "60 (4 O) 1.91 2.02 21.4 21.8 21.9 22.3 0.43", "61 (5 O) 1.94 2.16 -20.0 -20.3 -20.7 -20.2 0.76", "62 (4 O) 1.87 2.19 33.4 34.1 34.4 34.2 0.60", "63 (5 O) 1.90 2.18 -17.8 -18.0 -18.6 -19.1 0.63", "64 (6 O) 1.99 2.27 3.0 3.1 -3.0 3.0 0.93", "65 (4 O) 1.90 2.19 -31.8 -32.1 -33.2 -33.5 0.63", "66 (4 O) 1.96 2.11 17.8 18.1 18.2 18.4 0.55", "67 (4 O) 1.93 2.15 -23.8 -24.1 -24.9 -25.0 0.97", "68 (4 O) 1.85 2.40 43.2 43.8 44.1 44.7 0.65", "69 (4 O) 1.93 2.01 22.0 22.3 22.2 22.8 0.23", "70 (4 O) 1.90 2.07 -17.5 -17.7 -18.1 -18.2 0.60", "71 (4 O) 1.90 2.14 -24.3 -24.4 -25.3 -25.6 0.53"], "mean_size_of_C_Q_MHz": {"all": {"r²SCAN": 23.5, "LAK": 23.9, "HSE06": 24.2, "semicore r²SCAN": 24.4}, "the 21 with 4 O": {"r²SCAN": 24.9, "LAK": 25.3, "HSE06": 25.7, "semicore r²SCAN": 25.8}}}, "¹⁷O": {"columns": "the atom (and its neighbours), its shortest and longest bonds in Å, C_Q in MHz in r²SCAN, LAK, HSE06 and semicore r²SCAN, and η in r²SCAN", "rows": ["72 (In2GaZn) 1.87 2.24 2.21 2.11 2.34 2.21 0.40", "73 (InGa2) 1.84 2.16 4.86 4.56 5.04 4.88 0.29", "74 (In3Zn) 1.92 2.32 4.89 4.59 5.08 4.89 0.34", "75 (In2GaZn) 2.09 2.18 -2.30 -2.16 -2.45 -2.30 0.69", "76 (InGaZn) 1.80 2.18 5.60 5.20 5.80 5.60 0.47", "77 (GaZn2) 1.82 1.97 4.02 3.72 4.17 4.02 0.51", "78 (In2Zn2) 1.99 2.20 2.96 2.87 2.99 2.95 0.18", "79 (InGaZn2) 1.83 2.28 2.06 1.87 2.20 2.06 0.32", "80 (InGaZn2) 1.84 2.33 -2.81 -2.64 -2.90 -2.82 0.83", "81 (In2GaZn) 2.00 2.29 2.31 2.22 2.34 2.29 0.44", "82 (InGaZn) 1.95 2.03 -4.81 -4.45 -5.07 -4.81 0.95", "83 (InGaZn2) 1.86 2.19 4.81 4.56 4.99 4.81 0.67", "84 (InGaZn2) 1.89 2.34 3.68 3.50 3.77 3.67 0.22", "85 (In2Ga) 1.82 2.16 3.72 3.33 3.99 3.73 0.88", "86 (InGa2) 1.82 2.09 4.93 4.55 5.15 4.93 0.38", "87 (InGaZn) 1.84 2.02 5.36 4.97 5.60 5.35 0.87", "88 (In4) 2.09 2.20 -1.70 -1.61 -1.79 -1.69 0.84", "89 (Ga2Zn) 1.84 1.93 4.15 3.94 4.26 4.16 0.70", "90 (In3Ga) 1.88 2.54 3.67 3.43 3.84 3.67 0.67", "91 (In2Ga2) 1.91 2.24 2.03 1.95 2.06 2.03 0.27", "92 (GaZn2) 1.80 1.95 5.00 4.58 5.17 4.99 0.41", "93 (In2GaZn) 1.94 2.28 2.00 -1.82 2.15 2.00 0.92", "94 (In3) 2.08 2.14 4.91 4.53 5.21 4.91 0.47", "95 (Ga2Zn) 1.82 1.98 4.69 4.36 4.92 4.71 0.86", "96 (InGa2) 1.85 2.10 5.18 4.85 5.39 5.19 0.25", "97 (Ga2Zn) 1.84 1.97 -4.85 -4.71 -4.96 -4.86 0.80", "98 (InGaZn2) 1.85 2.24 -2.71 -2.57 -2.79 -2.72 0.91", "99 (Zn4) 1.90 2.04 2.35 2.18 2.42 2.34 0.81", "100 (InGaZn) 1.93 2.09 3.28 3.14 3.30 3.27 0.54", "101 (InGaZn) 1.91 2.01 4.61 4.26 4.82 4.62 0.58", "102 (Ga3) 1.85 1.90 4.02 3.70 4.23 4.03 0.12", "103 (InGa2) 1.81 2.38 5.19 4.83 5.39 5.21 0.64", "104 (In2GaZn) 1.84 2.30 -3.06 -2.92 -3.15 -3.05 0.93", "105 (InGa2Zn) 1.85 2.40 3.63 3.44 3.79 3.64 0.73", "106 (InGaZn) 1.87 2.10 3.46 3.27 3.63 3.47 0.22", "107 (InGaZn) 1.84 2.07 4.36 3.99 4.61 4.36 0.25", "108 (InGaZn2) 1.97 2.16 2.57 2.52 2.63 2.57 0.24", "109 (Zn4) 1.94 2.11 1.69 1.64 1.71 1.67 0.78", "110 (In2Ga) 1.84 2.12 5.23 4.87 5.47 5.23 0.59", "111 (Ga2Zn) 1.83 2.12 4.42 4.16 4.57 4.43 0.32", "112 (In2GaZn) 1.96 2.23 2.19 2.08 2.31 2.19 0.54", "113 (Ga2Zn) 1.83 1.88 5.16 4.85 5.33 5.17 0.31", "114 (GaZn2) 1.87 1.91 4.85 4.36 5.09 4.86 0.23", "115 (InGaZn2) 2.03 2.12 -2.08 -2.00 -2.09 -2.06 0.59", "116 (In2Zn) 1.94 2.13 5.38 5.00 5.61 5.37 0.74", "117 (In2Zn) 1.95 2.12 4.65 4.31 4.92 4.65 0.52", "118 (In2GaZn) 1.88 2.19 2.47 2.33 2.60 2.47 0.45", "119 (In2Zn) 1.93 2.12 5.15 4.73 5.43 5.15 0.26", "120 (In2Ga2) 1.89 2.31 -2.36 -2.24 -2.44 -2.37 0.52", "121 (InGaZn) 1.85 2.10 4.87 4.51 5.07 4.87 0.71", "122 (In2Ga) 1.85 2.10 5.45 5.07 5.66 5.43 0.18", "123 (Ga2Zn) 1.82 2.10 4.74 4.35 4.94 4.75 0.62", "124 (In3Ga) 1.90 2.28 3.12 3.02 3.15 3.11 0.77", "125 (InGa2) 1.88 2.21 3.22 3.12 3.30 3.23 0.55", "126 (InGaZn) 1.84 2.09 3.93 3.53 4.20 3.94 0.14", "127 (In3) 2.07 2.18 6.21 5.69 6.52 6.20 0.30", "128 (InGa2) 1.89 2.08 5.17 4.85 5.39 5.18 0.33", "129 (In3Ga2) 1.92 2.54 2.49 2.45 2.48 2.48 0.97", "130 (In3Zn) 1.87 2.60 1.29 -1.16 1.38 1.30 0.97", "131 (In2GaZn) 1.86 2.33 1.75 1.58 1.83 1.76 0.49", "132 (Ga2Zn) 1.82 2.00 4.26 4.01 4.41 4.26 0.58", "133 (InGaZn) 1.86 2.02 5.10 4.72 5.34 5.10 0.63", "134 (In3Zn) 2.00 2.35 -1.76 -1.65 -1.90 -1.74 0.07", "135 (Ga2Zn2) 1.82 2.27 4.31 4.04 4.40 4.31 0.56", "136 (GaZn2) 1.83 1.96 5.11 4.80 5.25 5.10 0.51", "137 (In2GaZn) 1.91 2.25 -2.51 -2.37 -2.64 -2.50 0.69", "138 (GaZn3) 1.87 2.15 2.59 2.49 2.66 2.58 0.87", "139 (InGaZn2) 1.84 2.27 -3.08 -2.91 -3.19 -3.08 0.13", "140 (In2Zn2) 1.95 2.28 -2.77 -2.59 -2.89 -2.76 0.72", "141 (In2GaZn) 1.88 2.23 -2.20 -2.14 -2.22 -2.20 0.19", "142 (In3Zn) 2.02 2.27 0.63 0.66 0.57 0.63 0.48", "143 (In3Zn) 2.00 2.20 -1.57 -1.46 -1.71 -1.58 0.37", "144 (In2Ga) 1.97 2.08 3.50 3.24 3.65 3.50 0.49", "145 (InGaZn) 1.83 2.18 3.85 3.56 4.05 3.86 0.87", "146 (InZn3) 1.87 2.20 -2.59 -2.44 -2.59 -2.57 0.84", "147 (Ga3Zn) 1.91 2.06 -2.86 -2.74 -2.96 -2.86 0.75", "148 (In2GaZn) 1.90 2.25 -3.85 -3.66 -4.03 -3.86 0.43", "149 (In2Ga) 1.82 2.20 4.58 4.29 4.77 4.58 0.87", "150 (InGaZn2) 1.91 2.26 -2.41 -2.28 -2.49 -2.41 0.51", "151 (Ga3) 1.85 1.99 -2.87 -2.74 -2.96 -2.89 0.83", "152 (In2Ga) 1.85 2.24 5.28 4.98 5.52 5.29 0.68", "153 (Ga2Zn) 1.80 2.06 5.60 5.24 5.78 5.60 0.36", "154 (In2GaZn) 1.85 2.19 -2.27 -2.18 -2.32 -2.28 0.14", "155 (InGa2) 1.85 2.10 5.12 4.77 5.34 5.13 0.40", "156 (InGaZn2) 1.98 2.28 -2.79 -2.61 -2.97 -2.79 0.32", "157 (In3) 2.05 2.09 4.95 4.49 5.24 4.95 0.10", "158 (In2Zn) 1.90 2.19 3.83 3.60 4.00 3.83 0.23", "159 (GaZn2) 1.84 1.97 5.93 5.54 6.11 5.93 0.60", "160 (InGa2Zn) 1.83 2.15 -2.72 -2.57 -2.85 -2.73 0.61", "161 (In3Zn) 2.07 2.18 2.10 1.88 2.30 2.09 0.38", "162 (InGaZn) 1.83 2.16 4.81 4.46 4.99 4.82 0.48", "163 (Ga2Zn) 1.83 2.15 4.16 3.94 4.31 4.18 0.93", "164 (InGaZn) 1.84 2.19 4.76 4.45 4.94 4.76 0.51", "165 (In4) 2.10 2.39 -2.32 -2.25 -2.37 -2.31 0.62", "166 (InGaZn2) 1.85 2.17 -1.94 -1.91 -2.02 -1.96 0.83", "167 (In2Zn) 1.88 2.09 5.32 4.89 5.60 5.31 0.37"], "mean_size_of_C_Q_MHz": {"all": {"r²SCAN": 3.68, "LAK": 3.44, "HSE06": 3.82, "semicore r²SCAN": 3.68}, "the 50 with 3 metals": {"r²SCAN": 4.69, "LAK": 4.36, "HSE06": 4.89, "semicore r²SCAN": 4.69}, "the 45 with 4 metals": {"r²SCAN": 2.58, "LAK": 2.44, "HSE06": 2.67, "semicore r²SCAN": 2.58}}}, "run_times": ["r²SCAN ground state, with core levels and field gradients, in VASP (168 atoms): 1,333 s on 16 vCPUs (AMD EPYC).", "LAK ground state, with core levels and field gradients, in VASP (168 atoms): 508 s on 16 vCPUs (Intel Xeon).", "HSE06 ground state, with core levels and field gradients, in VASP (168 atoms): 3,591 s on 16 vCPUs (AMD EPYC).", "semicore r²SCAN ground state, with core levels and field gradients, in VASP (168 atoms): 2,769 s on 16 vCPUs (Intel Xeon)."]}